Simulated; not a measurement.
{"formula": "Ta4Nb3Mn", "space_group": "P4/mmm", "property": "optical response and colour of a metal", "method": {"name": "r²SCAN", "program": "dft", "known_error": "In our tests on 21 metals, its reflectance near 633 nm missed the measured one by 4 percentage points in the median, but by 19 to 28 in copper, TiN and AuAl₂, and in an earlier test by 38 in VN."}, "notes": ["The spectrum is that of independent particles, without local fields or spin–orbit coupling. The free electrons' damping isn't calculated, but taken as 0.1 eV. The transitions between bands are smeared by 0.1 eV, and their lifetimes, which would smooth peaks and dips, are left out.", "A reflectance is a flat surface's at normal incidence, and the colour is that of its mirror reflection in daylight. They and ε are means over polarisations. The film is free-standing and has that mean ε, and the sunlight is AM1.5G. The sphere is far smaller than the wavelength, and a value for a range is a mean over photon energy.", "The lowest plasmon is taken as the first energy at which ε₁ rises through zero with an ε₂ under 2, or under 5 if that zero is sharp. The strongest peak of energy loss can lie far higher. Over 8 eV ε₁ often grazes zero, so the plasmon can be many eV wide, and another zero could have counted. Its energy hasn't been tested against measurement."], "values": {"unscreened_plasma_energy_of_free_electrons_eV": 6.75, "least_unscreened_plasma_energy_over_polarisations_eV": 4.58, "polarisation_of_plasmon_and_onset": "across c", "lowest_plasmon_eV": 21.54, "interband_onset_eV": null, "reflectance_percent": {"450 nm": 52, "550 nm": 55, "633 nm": 59, "650 nm": 60}, "permittivity_at_633_nm": {"ε1": -4.8, "ε2": 21}, "interband_ε2": {"0.5 eV": 86, "0.75 eV": 33, "1 eV": 22, "1.25 eV": 23, "1.5 eV": 23, "2 eV": 20, "3 eV": 18, "5 eV": 17}, "plasmonic_quality_−ε1/ε2_at_633_nm": 0.23, "colour_CIELAB": {"L*": 80, "a*": 1, "b*": 4, "C*": 4}, "sunlight_absorbed_by_an_opaque_piece_percent": 34, "daylight_through_a_10_nm_film_percent": 22, "width_of_hyperbolic_range_eV": 0.0, "absorption_of_a_small_sphere_in_water_um2_per_um3": {"400 to 700 nm": 13, "700 to 1350 nm": 4.5}, "mean_interband_ε2_from_800_to_2500_nm": 31}, "structure": {"cell": {"a": 3.21, "c": 13.234}, "sites": [["Ta", "2g", 0, 0, 0.1303], ["Ta", "2g", 0, 0, 0.388], ["Nb", "1c", 0.5, 0.5, 0], ["Nb", "2h", 0.5, 0.5, 0.2564], ["Mn", "1d", 0.5, 0.5, 0.5]], "relaxed_in": "r²SCAN", "starting_structure": "a calculated one from the Alexandria database"}, "ground_state": {"method": "r²SCAN", "program": "dft", "energy_above_hull_meV_per_atom": 58, "magnetic_order": "none"}, "notes_on_the_results": {"notes": ["The free electrons' plasma energy is 6.75 eV (7.6 across c and 4.6 along c). The plasmon is given for light polarised across c, where the crystal conducts best. That polarisation's ε₁ first rises through zero at 2.99 eV, but with an ε₂ of 17 that is too damped to count as a plasmon. The lowest zero that is sharp, or has little loss, is the plasmon at 21.54 eV.", "Up to 8 eV, the mean ε₂ of the transitions between bands has a local peak of 18 at 4.6 eV. For light polarised across c, the ε₂ of the transitions between bands is already over 1 at 0.3 eV, the lowest energy that is looked at, so no onset is given. A clear window, in which it stays under 1 just above the plasmon, is looked for only where the plasmon lies under 5 eV.", "At 633 nm, depending on the polarisation, it reflects 60% across c and 57% along c, a contrast of 3 points.", "The absorption of a small sphere of it in water has no strong, clear peak between 0.5 and 5 eV, but rises to 31 μm² per μm³ by 5 eV. The sphere's plasmon needs ε₁ near −3.5 and a small ε₂.", "From 2.28 eV to 2.98 eV, ε₁ is negative for one polarisation and positive for another, and that is the widest of several such stretches. But to count as hyperbolic it has to be larger in size than ε₂ in both, and no such range is 0.05 eV wide. Within that stretch it comes nearest at 2.49 eV, where ε is −2.9 + 18i across c and 2.7 + 17i along c."]}, "run_times": {"this_property": ["r²SCAN single point with independent-particle optics (8 atoms, 484 k-points, 242-point k-mesh for the optics, 137 bands, k·p interpolation between the k-points): 80 s on 4 vCPUs (AMD EPYC)."]}}